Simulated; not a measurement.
{"formula": "ZnSiP2", "space_group": "I-42d", "property": "the volume at which its energy is least, and the bulk modulus", "method": {"name": "AFQMC on the volume, starting from the crystal as relaxed in r²SCAN", "program": "Our DFT code; VASP 6.6.1", "by_quantity": ["bulk modulus: AFQMC, under hydrostatic pressure; in a supercell of 8 atoms, carried to the infinite crystal by the RPA", "volume: AFQMC; in a supercell of 8 atoms, carried to the infinite crystal by the RPA"], "in_general": "Auxiliary-field quantum Monte Carlo (AFQMC), without a constraint, in a supercell of up to 168 electrons, carried to the infinite crystal by Hartree–Fock and the random-phase approximation (RPA). It takes three volumes, without vibrations. For twelve simple crystals its volumes lay 0.9% above the measurements in Goldzak et al. (2022) on average, and r²SCAN's 1.2%. Its bulk moduli missed by 2% (at most 8%), and r²SCAN's by 3%. Our DFT code does the random walk, with harder atomic datasets than a ground state's, at their own cutoff. VASP gives Hartree–Fock and the RPA. Our own scripts choose the supercells, extrapolate in the basis and the k-mesh, and add the parts.", "caveats": ["Our DFT code calculated the energy by auxiliary-field quantum Monte Carlo (AFQMC) at 17.11, 18.91 and 20.90 Å³ per atom, in a supercell of 8 atoms at one k-point, with a basis made from PBEsol's orbitals. VASP carried it to the infinite crystal by the random-phase approximation (RPA) on Hartree–Fock orbitals. The cell's shape changes as it does under a slight pressure in r²SCAN. At each volume, r²SCAN relaxed the atoms.", "The errors are judged from the walk's noise, and from our tests on other crystals against measurements and in larger supercells."]}, "notes": ["Our DFT code calculated the energy by auxiliary-field quantum Monte Carlo (AFQMC) at 17.11, 18.91 and 20.90 Å³ per atom, in a supercell of 8 atoms at one k-point, with a basis made from PBEsol's orbitals. VASP carried it to the infinite crystal by the random-phase approximation (RPA) on Hartree–Fock orbitals. The cell's shape changes as it does under a slight pressure in r²SCAN. At each volume, r²SCAN relaxed the atoms.", "The errors are judged from the walk's noise, and from our tests on other crystals against measurements and in larger supercells. The curve's shape is r²SCAN's: the volume takes only its slope from AFQMC, and the bulk modulus its curvature too."], "structure": {"cell": {"a": 5.377, "c": 10.466}, "sites": [["Zn", "4a", 0, 0, 0], ["Si", "4b", 0, 0, 0.5], ["P", "8d", 0.2668, 0.25, 0.125]], "relaxed_in": "r²SCAN", "starting_structure": "a calculated one from the Open Quantum Materials Database"}, "values": {"volume_by_AFQMC_in_Å³_per_atom": 18.96, "correction_by_AFQMC_to_the_volume_in_%": 0.3, "bulk_modulus_by_AFQMC_in_GPa": 98}, "notes_on_the_results": {"notes": ["Volume by AFQMC: 18.96 ± 0.20 Å³ per atom, with the atoms at rest, which is 0.3% larger than r²SCAN's 18.91. The difference is no more than the error, so it doesn't settle which volume is the larger.", "Bulk modulus by AFQMC: 98 ± 7 GPa, at that volume. On the same path r²SCAN gives 93 GPa, at its own volume.", "From the smallest volume to the largest, AFQMC's energy changes by −14 meV per atom, and r²SCAN's by −9. Of AFQMC's, Hartree–Fock gives −192, the RPA's correlation 188 and the walk −9.", "Found in the same way, and set against r²SCAN's, the volume with Hartree–Fock alone is over 5% larger, and with the RPA on Hartree–Fock orbitals it is about the same."], "on_the_method": {"uncertainty_of_the_calculation": {"bulk modulus": "7.0 GPa", "volume": "0.2 Å³ per atom"}}}, "run_times": {"this_calculation": ["Our DFT code, PBEsol ground state (8 atoms, 3×3×3 k-mesh): 2 s on 4 vCPUs (AMD EPYC).", "Our DFT code, r²SCAN relaxation in a fixed cell, 5 runs (8 atoms, 245 k-points): from 7 s (1 step) to 14 s (3 steps) on 4 vCPUs (AMD EPYC), summing to 61 s.", "Our DFT code, free-projection AFQMC energy with its PBEsol orbitals, 3 runs (8 atoms, 1 k-point, 52 correlated electrons, 169 orbitals): from 2.6 min (statistical error of 1.2 meV per atom) to 5.2 min (statistical error of 1.0 meV per atom) on 32 vCPUs, summing to 11 min."]}}